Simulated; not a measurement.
{"formula": "La5Mg4In4", "space_group": "I4/m", "property": "magnetic moments under pressure", "method": {"name": "r²SCAN, from cells of slightly less and more volume with the shape and atoms relaxed, at 0 K", "program": "dft", "known_error": "In our tests of r²SCAN on three strongly magnetic metals, the net moment's fall with pressure was within 12% of the measured one in two of them, but three times too small in YFe₂, and in 29 crystals whose d ln m/d ln V was 1 or more, another meta-GGA found no magnetic order in half, and typically differed by a factor of two in the rest."}, "caution": "Some of these results are doubtful; see the notes after them.", "values": {"log_moment_slope_with_log_volume": 1.12, "hydrostatic_bulk_modulus_GPa": 44.1}, "structure": {"cell": {"a": 12.786, "c": 4.75}, "sites": [["La", "2a", 0, 0, 0], ["La", "8h", 0.2962, 0.3677, 0], ["Mg", "8h", 0.1035, 0.5761, 0], ["In", "8h", 0.0555, 0.2576, 0]], "relaxed_in": "r²SCAN", "starting_structure": "a calculated one from the Alexandria database"}, "ground_state": {"method": "r²SCAN", "program": "dft", "energy_above_hull_meV_per_atom": 61, "magnetic_order": "ferromagnetic"}, "notes_on_the_results": {"notes": ["With 2% less and more volume (steps of 0.02 in ln V), and the shape and atoms relaxed, in the same magnetic order, the pressure changes by +0.92 and −0.85 GPa, which is a bulk modulus of 44.1 GPa. Each 1% of volume changes a by 0.37% and c by 0.26%.", "The integral of the spin density's size, which is 0.24 μB per atom, changes by −2.20% when squeezed and by +2.26% when stretched, so d ln m/d ln V is 1.12. The net moment changes by −0.060 and +0.064 μB per formula unit.", "In this method a strain lowers the structure's energy, so it is mechanically unstable, and these results are for it with its symmetry kept.", "The remaining notes are on the crystal's structure and ground state.", "DFT often gives a metal weak moments that the real one lacks, so this one's may not be real."]}, "run_times": {"this_property": ["r²SCAN relaxation in a fixed cell, 5 runs (13 atoms, 324 k-points, spin-polarised): from 55 s (1 step) to 2.2 min (4 steps) on 16 vCPUs, summing to 8.0 min."]}}